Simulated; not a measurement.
{"formula": "TiVB4", "space_group": "Immm", "property": "Bader charges", "method": {"name": "r²SCAN, with Bader's analysis of the density", "program": "our DFT code", "known_error": "In our tests on over 100 crystals, our DFT code's and VASP's mean charges of an element differed by 0.01 e in the median, and by about 0.3 e at most, in perchlorates, where our DFT code's match a calculation with all the electrons."}, "notes": ["A Bader charge is not an oxidation state: in a salt it's usually smaller, and in an alloy it also counts how the atoms share the space.", "Our own script averages the atoms' charges, and gives any maximum of the density on a bond between two like atoms of a non-metal or metalloid to those atoms.", "Electrons between the atoms, as in an electride, count as an atom's unless the density has a maximum there."], "structure": {"cell": {"a": 3.007, "b": 5.201, "c": 6.228}, "sites": [["Ti", "2a", 0, 0, 0], ["V", "2c", 0.5, 0.5, 0], ["B", "8l", 0, 0.3336, 0.2491]], "relaxed_in": "r²SCAN", "starting_structure": "a calculated one from the Open Quantum Materials Database"}, "values": {"mean_charges_e": {"Ti": 1.53, "V": 1.3, "B": -0.71}, "mean_basin_volumes_Å3": {"Ti": 8.0, "V": 8.3, "B": 8.1}}, "ground_state": {"method": "r²SCAN", "program": "our DFT code", "energy_above_hull_meV_per_atom": 6, "magnetic_order": "none"}, "run_times": {"this_property": ["Our DFT code, r²SCAN single point with Bader charges (6 atoms, 1,728 k-points): 18 s on 4 vCPUs (AMD EPYC)."]}}